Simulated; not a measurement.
{"formula": "Sc3Pd4Al2", "space_group": "P-3m1", "property": "electric field gradients and quadrupole couplings", "method": {"name": "r²SCAN", "program": "our DFT code", "known_error": "In our tests on 74 crystals, 83 quadrupole couplings of various elements lay typically 10% from the measured ones, and within 25% four times in five, though small ones can be far off."}, "notes": ["The gradients are for atoms at rest. Vzz is the tensor's principal value of largest size. A coupling is the size of eQVzz/h, for the isotope's tabulated quadrupole moment Q (Stone, IAEA, INDC(NDS)-0833, 2021). A site's number counts its element's sites in the structure's order."], "caution": "Some of these results are doubtful; see the notes after them.", "values": {"sites": {"Sc1": {"Vzz_1e21_V_per_m2": 0.83, "asymmetry": 0.0, "isotope": "45Sc", "quadrupole_coupling_size_MHz": 4.44, "highest_NQR_line_MHz": 0.951}, "Sc2": {"Vzz_1e21_V_per_m2": -0.76, "asymmetry": 0.0, "isotope": "45Sc", "quadrupole_coupling_size_MHz": 4.04, "highest_NQR_line_MHz": 0.865}, "Pd1": {"Vzz_1e21_V_per_m2": -3.11, "asymmetry": 0.0, "isotope": "105Pd", "quadrupole_coupling_size_MHz": 49.6, "highest_NQR_line_MHz": 14.9}, "Pd2": {"Vzz_1e21_V_per_m2": 1.21, "asymmetry": 0.0, "isotope": "105Pd", "quadrupole_coupling_size_MHz": 19.4, "highest_NQR_line_MHz": 5.81}, "Al": {"Vzz_1e21_V_per_m2": -0.38, "asymmetry": 0.0, "Vzz_axis": "along c (towards a neighbouring Pd)", "isotope": "27Al", "quadrupole_coupling_size_MHz": 1.36, "highest_NQR_line_MHz": 0.408}}}, "structure": {"cell": {"a": 4.505, "c": 8.529}, "sites": [["Sc", "1a", 0, 0, 0], ["Sc", "2d", "1/3", "2/3", 0.4152], ["Pd", "2c", 0, 0, 0.3282], ["Pd", "2d", "1/3", "2/3", 0.099], ["Al", "2d", "1/3", "2/3", 0.7853]], "relaxed_in": "r²SCAN", "starting_structure": "a calculated one from the Alexandria database"}, "ground_state": {"method": "r²SCAN", "program": "our DFT code", "energy_above_hull_meV_per_atom": 66, "magnetic_order": "none"}, "notes_on_the_results": {"notes": ["By Löwdin's projections, Al's p orbital along the axis of Vzz holds 0.91 electrons, and the two across it 0.87 each on average. These counts move charge from anions to cations, so they compare only between sites with like neighbours, and to about 0.03 electron. In our tests an imbalance of under 0.2 electron followed the gradient poorly.", "The gradient at Pd1 and Pd2 is what is left of large parts that cancel. In our repeats of gradients over 0.3 × 10²¹ V/m² that passed our other checks, our DFT code's and VASP's sizes differed by over a quarter at 3 of 36 sites of Pd and 12 of 55 of Pt.", "At Sc1, Sc2, Pd1 and Pd2, a coarser mesh of k-points may change the gradient by up to a quarter, or by 0.04 × 10²¹ V/m² where it is small."]}, "run_times": {"this_property": ["Our DFT code, r²SCAN single point with electric field gradients, 2 runs (9 atoms): 8 s (1,536 k-points) and 15 s (3,087 k-points) on 16 vCPUs (AMD EPYC).", "Our DFT code, r²SCAN single point (9 atoms, 726 k-points): 23 s on 4 vCPUs (AMD EPYC).", "Together these used 7.7 vCPU-minutes."]}}